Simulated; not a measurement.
{"formula": "Ga2PaBr6", "space_group": "R-3", "property": "refractive index and optical absorption", "method": {"name": "r²SCAN+rVV10 by independent particles, moved to HSE06's gap, without excitons, local fields, phonons or spin–orbit coupling", "program": "dft", "known_error": "We have no test on magnets, and in our tests on 54 other crystals with direct gaps over 1.2 eV, it missed the refractive index measured below the gap by 3% on average."}, "notes": ["Spin–orbit coupling, which is left out, splits a partly filled f shell, and may change the gap and this spectrum markedly.", "The onsets share the error of HSE06's gap. We have no test on such magnets, and in our tests on four magnetic dioxides of actinides HSE06 missed the measured gap by 0.3 eV on average.", "Coordinates of k are in the reciprocal axes of the conventional cell.", "The remaining notes are on the crystal's structure and ground state.", "Few compounds of Pa have been made, so a missing competing phase is likelier than usual.", "A partly filled 5f shell has several states in r²SCAN, and a calculation can end in one that is up to 0.1 eV per atom above the lowest, with another gap and another ranking of the magnetic orders.", "r²SCAN puts the filled 5f levels of protactinium too high and the empty ones too low, so the real gap may be much wider than r²SCAN's, as it was by 1.5 to 2 eV in our tests of three dioxides.", "With spin–orbit coupling a gap in r²SCAN+rVV10 is usually too narrow, so it needn't be nearer the real one than the gap without.", "r²SCAN+rVV10 can choose the wrong magnetic order, or give one to a crystal that really has none."], "caution": "Some of these results are doubtful; see the notes after them.", "structure": {"cell": {"a": 7.489, "c": 19.039}, "sites": [["Ga", "6c", 0, 0, 0.2081], ["Pa", "3a", 0, 0, 0], ["Br", "18f", 0.0035, 0.4103, 0.7542]], "relaxed_in": "r²SCAN+rVV10", "starting_structure": "a calculated one from the Alexandria database"}, "values": {"refractive_index_at_long_wavelengths": 1.94, "electronic_permittivity": 3.75, "refractive_index_at_589_nm": 1.99, "refractive_index_at_589_nm_by_polarisation": {"across c": 1.98, "along c": 1.99}, "birefringence_at_long_wavelengths": 0.004, "birefringence_at_589_nm": 0.005, "abbe_number": 27, "onset_of_direct_absorption_at_1_per_μm_eV": 4.1, "onset_above_band_gap_eV": 1.01, "onset_of_direct_absorption_at_10_per_μm_eV": 5.33, "direct_absorption_at_589_nm_per_μm": 0, "efficiency_of_an_ideal_solar_cell_0.5_μm_thick_by_direct_absorption_percent": 0.4}, "ground_state": {"method": "r²SCAN+rVV10", "program": "dft", "energy_above_hull_meV_per_atom": 78, "magnetic_order": "ferromagnetic", "kind_of_order_is_decided_in_this_method": false}, "notes_on_the_results": {"notes": ["Every transition is moved up by 1.94 eV, which makes the least direct gap 3.14 eV, as in HSE06. The band gap in HSE06 is 3.10 eV, and without phonons nothing is absorbed between the two.", "The transition across r²SCAN+rVV10's least direct gap, at the zone-boundary point k = (0.5, 0, 0.5), is forbidden or nearly so: its Kane energy 2|p|²/m is under 0.01 eV. The first transition at that point whose mean Kane energy is 1 eV or more lies 2.80 eV higher.", "Direct absorption that is under 1 per μm, but can still matter in a thick piece, begins at the least direct gap of 3.14 eV.", "Some polarisation reaches 1 per μm at 3.96 eV, and at 4.46 eV all of them do, a spread of 0.50 eV. By axis, it is first reached at 4.46 eV across c and 3.96 eV along c.", "Up to 10 eV, the mean ε₂, smoothed by 0.1 eV, has peaks of 0.27 at 4.3 eV and 9.4 at 7.6 eV.", "Sunlight (AM1.5G) offers 1.4 mA/cm² above the band gap of 3.10 eV, of which a film 500 nm thick on a mirror, with no reflection at its front, absorbs 0.2. With only the radiative loss of a perfect absorber with that gap, a film's efficiency would be 0.4%. That is as uncertain as the absorption near the edge.", "The shift exceeds the gap that it corrects, so the strength of the absorption near the edge is uncertain. Where that absorption is strong, the index is uncertain too, even at long wavelengths. In a magnet one shift for all transitions is crude, and those within an ion's own shell, which colour many such crystals, are missing. With Pa, spin–orbit coupling could lower the edge by anything from almost nothing to about 1.2 eV, and no value from this spectrum is corrected for that. If p, d or f levels of Pa form a band edge, spin–orbit coupling mixes them, which can brighten a weak or forbidden transition, though not one that parity forbids, and can shrink the spread between polarisations. r²SCAN+rVV10 misplaces the f levels of Pa, so the transitions from or to them are unreliable.", "The remaining notes are on the crystal's structure and ground state.", "The ground state's moments on protactinium are the spins alone, without the orbital moments that spin–orbit coupling brings. The real moments on protactinium, and their order, may be quite different, or they may vanish.", "The magnetic order is undecided, since the lowest states are too close to rank with confidence. The spins lie 7.5 Å or more apart and hardly couple, so they would be paramagnetic at all but the lowest temperatures.", "The gap depends on the order: in r²SCAN+rVV10 and on the same k-points, another state, with opposed spins and no net moment, has a gap that is 0.08 eV wider."]}, "run_times": {"this_property": ["HSE06 single point with band energies, 2 runs (9 atoms, 3×3×3 k-mesh, bands at 3 k-points, spin-polarised): 72 to 80 s each on 16 vCPUs.", "PBEsol+U single point, 2 runs (9 atoms, 2×2×2 k-mesh, spin-polarised): 7 to 11 s each on 4 vCPUs (Intel Xeon).", "PBEsol+U search for the lowest filling of the orbitals (9 atoms, 2×2×2 k-mesh, spin-polarised, light settings): 8 s on 4 vCPUs (Intel Xeon).", "r²SCAN+rVV10 single point with independent-particle optics, 2 runs (9 atoms, 128 k-points, spin-polarised): 31 s (1 k-point for the optics, 28 empty bands) and 2.6 min (66 empty bands, k·p interpolation between the k-points) on 16 vCPUs (Intel Xeon).", "Together these used 93 vCPU-minutes."]}}